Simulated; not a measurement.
{"series": "AlH(MeCp)* → AlH* + (MeCp)* (MeCp is methylcyclopentadienyl, C6H7), on the clean faces of conductors", "what_changes": "the face", "about": "These values are gathered from the members' own records, and the series may have further members that aren't given here. A pair of members is compared in the methods that have both. The methods disagree on it if two put it in opposite orders, each by more than any stated margin, and it's otherwise too close to tell if one is within that margin. Signs are counted likewise. A percentage is null where the mean size is within the margin. Agreement between methods doesn't show that they're right.", "quantities": [{"quantity": "the reaction's energy, in eV", "methods_and_checks": ["Plane-wave PAW DFT. rev-vdW-DF2 made the structures and vibrations, from starts that learned potentials proposed, and r²SCAN+rVV10, optB88-vdW and RPBE are single points on those structures. optB88-vdW is close kin to rev-vdW-DF2, so their agreement shows little, and RPBE has no dispersion, so it binds large fragments too weakly. A star marks what is adsorbed. Each fragment is alone in its cell on a clean face, where a film that grows is crowded and rough. Energies are electronic, with no zero-point energy unless they say so. Against 9 binding energies of H, O and small molecules on Ru, Rh and Ir, derived from measurements, the mean absolute error was 0.33 eV (29% of the mean size) in rev-vdW-DF2, 0.49 (43%) in r²SCAN+rVV10, 0.33 (29%) in optB88-vdW and 0.29 (25%) in RPBE. In rev-vdW-DF2, all of them were too strong. RPBE's error is mostly that of NH₃ and two alkanes, which it binds too weakly or not at all. In rev-vdW-DF2, 7 differences between them of over 0.2 eV (0.61 on average) were 25% off, and 100% had the right sign. So rev-vdW-DF2 missed our pass mark (0.2 eV and 25%, with differences under 50% off and 85% right in sign). Trends between faces are barely tested. No measured case had a halogen, a precursor or a large ligand, or was on Mo or a compound. In all 26 whole reactions that were checked against tabulated enthalpies (of metal halides, carbonyls and RuO₄), all four methods put the way from the gaseous precursor to the film too far uphill, by a mean 1.6 to 1.9 eV a molecule (47% to 57% of the mean size). Their spread doesn't show this error, and how it's shared among the steps is unknown."], "members": [{"member": "Al₃Sc(111)", "rev-vdW-DF2": -0.34, "r²SCAN+rVV10": -0.31, "optB88-vdW": -0.35, "RPBE": 0.0}, {"member": "D0₂₃-ZrAl₃(110)", "rev-vdW-DF2": 0.24, "r²SCAN+rVV10": 0.21, "optB88-vdW": 0.23, "RPBE": 0.16}], "agreement": {"margin": 0.05, "all methods but RPBE": {"on_each_member's_sign": {"agree": 2, "disagree": 0}, "on_each_pair's_order": {"agree": 1, "disagree": 0}}, "all methods": {"on_each_member's_sign": {"agree": 1, "disagree": 0, "too_close_to_tell": 1}, "on_each_pair's_order": {"agree": 1, "disagree": 0}}, "r²SCAN+rVV10 against rev-vdW-DF2": {"on_each_member's_sign": {"agree": 2, "disagree": 0}, "on_each_pair's_order": {"agree": 1, "disagree": 0}, "mean_difference": 0.0, "mean_absolute_difference_as_percent_of_the_mean_size": 10.3, "mean_absolute_difference_in_changes_between_members_as_percent_of_their_mean_size": 10.3}, "optB88-vdW against rev-vdW-DF2": {"on_each_member's_sign": {"agree": 2, "disagree": 0}, "on_each_pair's_order": {"agree": 1, "disagree": 0}, "mean_difference": -0.01, "mean_absolute_difference_as_percent_of_the_mean_size": 3.4, "mean_absolute_difference_in_changes_between_members_as_percent_of_their_mean_size": 0.0}, "RPBE against rev-vdW-DF2": {"on_each_member's_sign": {"agree": 1, "disagree": 0, "too_close_to_tell": 1}, "on_each_pair's_order": {"agree": 1, "disagree": 0}, "mean_difference": 0.13, "mean_absolute_difference_as_percent_of_the_mean_size": 72.4, "mean_absolute_difference_in_changes_between_members_as_percent_of_their_mean_size": 72.4}}}, {"quantity": "the barrier, as the rise from the reactants to the highest of them, the top and the products, in eV", "methods_and_checks": ["Plane-wave PAW DFT. rev-vdW-DF2 made the structures and vibrations, from starts that learned potentials proposed, and r²SCAN+rVV10, optB88-vdW and RPBE are single points on those structures. optB88-vdW is close kin to rev-vdW-DF2, so their agreement shows little, and RPBE has no dispersion, so it binds large fragments too weakly. A star marks what is adsorbed. Each fragment is alone in its cell on a clean face, where a film that grows is crowded and rough. Energies are electronic, with no zero-point energy unless they say so. Against 15 barriers of small molecules on Ru, Rh, Ir and NiAl, derived from measurements (three are those of functionals that match molecular beams, one of them RPBE), the mean absolute error was 0.41 eV (46% of the mean size) in rev-vdW-DF2, 0.50 (55%) in r²SCAN+rVV10, 0.35 (39%) in optB88-vdW and 0.16 (18%) in RPBE. On average rev-vdW-DF2 put the 7 from the gas 0.56 eV (77%) too low, the 5 splittings on the surface 0.29 eV (31%) too low and the 3 recombinations 0.28 eV (22%) too high. In rev-vdW-DF2, 29 differences between them of over 0.2 eV (0.87 on average) were 58% off, and 86% had the right sign. So rev-vdW-DF2 missed our pass mark (0.2 eV and 25%, with differences under 50% off and 85% right in sign). RPBE met it. Trends between faces are barely tested. No measured case had a halogen, a precursor or a large ligand, or was on Mo or a silicide. In all 26 whole reactions that were checked against tabulated enthalpies (of metal halides, carbonyls and RuO₄), all four methods put the way from the gaseous precursor to the film too far uphill, by a mean 1.6 to 1.9 eV a molecule (47% to 57% of the mean size). Their spread doesn't show this error, and how it's shared among the steps is unknown."], "members": [{"member": "Al₃Sc(111)", "rev-vdW-DF2": 0.62, "r²SCAN+rVV10": 0.67, "optB88-vdW": 0.58, "RPBE": 0.76}, {"member": "D0₂₃-ZrAl₃(110)", "rev-vdW-DF2": 0.55, "r²SCAN+rVV10": 0.6, "optB88-vdW": 0.53, "RPBE": 0.51}], "agreement": {"margin": 0.05, "all methods but RPBE": {"on_each_member's_sign": {"agree": 2, "disagree": 0}, "on_each_pair's_order": {"agree": 0, "disagree": 0, "too_close_to_tell": 1}}, "all methods": {"on_each_member's_sign": {"agree": 2, "disagree": 0}, "on_each_pair's_order": {"agree": 0, "disagree": 0, "too_close_to_tell": 1}}, "r²SCAN+rVV10 against rev-vdW-DF2": {"on_each_member's_sign": {"agree": 2, "disagree": 0}, "on_each_pair's_order": {"agree": 1, "disagree": 0}, "mean_difference": 0.05, "mean_absolute_difference_as_percent_of_the_mean_size": 8.5, "mean_absolute_difference_in_changes_between_members_as_percent_of_their_mean_size": 0.0}, "optB88-vdW against rev-vdW-DF2": {"on_each_member's_sign": {"agree": 2, "disagree": 0}, "on_each_pair's_order": {"agree": 0, "disagree": 0, "too_close_to_tell": 1}, "mean_difference": -0.03, "mean_absolute_difference_as_percent_of_the_mean_size": 5.1, "mean_absolute_difference_in_changes_between_members_as_percent_of_their_mean_size": 28.6}, "RPBE against rev-vdW-DF2": {"on_each_member's_sign": {"agree": 2, "disagree": 0}, "on_each_pair's_order": {"agree": 1, "disagree": 0}, "mean_difference": 0.05, "mean_absolute_difference_as_percent_of_the_mean_size": 15.4, "mean_absolute_difference_in_changes_between_members_as_percent_of_their_mean_size": 257.1}}}]}